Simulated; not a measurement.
{"material": "amorphous Si₃₂Al₃₁B₃₁Zr₆ oxide", "family": "silicate glasses and oxynitrides", "design": {"base": "Si", "second": "Al", "second_percent": 31, "third": "B", "third_percent": 31, "fourth": "Zr", "fourth_percent": 6, "nitrogen": 0}, "nominal_atomic_percent": {"Al": 11.52, "B": 11.52, "O": 62.83, "Si": 11.9, "Zr": 2.23}, "method": "One cell of this glass, which learned potentials quenched from the melt and DFT then relaxed. One cell's values scatter about the glass's. Springs kept the hot anions from pairing. So fast a quench leaves more disorder than a real glass has, and the composition may really crystallise or unmix. VASP then calculated the cells in r²SCAN+rVV10 at one k-point, without spin. A cell counts as relaxed if no force is over 0.15 eV/Å. A learned potential proposes how the ions follow a strain or a field, and directions in which it slides are pinned. That can leave one cell's modulus a fifth too high. The moduli are Voigt's averages, an upper bound. Neighbours are counted within 1.32 times the cation's usual distance to its three nearest anions, and their means are over the cations. The mean bond length averages each kind of bond's median. The formation energy is from the elements' crystals and molecules, whose runs had their own cutoff and k-meshes, with no correction. The electrons' responses are plain r²SCAN's. The spectrum is of independent electrons on a finer mesh, with the empty bands raised by HSE06's shift. Tauc's line is fitted where α is 30,000 to 100,000 per cm, and no gap is given where it ends well below the cells' lowest transitions. The index is at 633 nm, from ε∞ in a finite field, with that spectrum's dispersion.", "check_against_measurements": {"summary": "Against measurements on dense films and bulk glasses of oxides and oxynitrides, this method's mean error, and its root-mean-square error in a change, were: density 1% low and 5% (45 cases); Young's modulus 18% low and 21% (29 cases); index 1% high and 3% (34 cases); dielectric constant κ 3% low and 37% (76 cases); Tauc gap 13% low and 23% (31 cases, and 1 with no value). Over amorphous materials of all sorts, they were 1% high and 2% for 50 bond lengths, and 1% high and 13% for 53 coordination numbers. No formation energy or thermal conductivity was compared.", "properties": {"density": {"bar": "met", "least_change_taken_as_resolved": "12%"}, "Young's modulus": {"bar": "missed, with an error in a change of 21% (23% among films), against a bar of 11% and 64% for predicting no change", "least_change_taken_as_resolved": "26%"}, "refractive index": {"bar": "missed, with an error in a change of 4.1% among films, against a bar of 3.5% and 19% for predicting no change", "least_change_taken_as_resolved": "7%"}, "dielectric constant κ": {"bar": "missed, with an error in a change of 37% (45% among films), against a bar of 15% and 90% for predicting no change", "least_change_taken_as_resolved": "57%"}, "Tauc gap": {"bar": "missed, with an error in a change of 23%, against a bar of 9% and 39% for predicting no change", "least_change_taken_as_resolved": "26%"}, "mean bond length": {"bar": "missed, with an error in a change of 2.7% among films, against a bar of 2% and 22% for predicting no change", "least_change_taken_as_resolved": "4%"}, "mean coordination number": {"bar": "missed, with an error in a change of 13% (15% among films), against a bar of 10% and 69% for predicting no change", "least_change_taken_as_resolved": "17%"}}}, "atoms_in_the_cell": {"Al": 12, "B": 12, "O": 64, "Si": 12, "Zr": 2}, "density_g_per_cm3": 2.451, "youngs_modulus_gpa": 49.467, "mean_coordination": 3.789, "mean_bond_length_angstrom": 1.652, "formation_energy_ev_per_atom": -2.892, "static_dielectric_constant": 5.076, "refractive_index": 1.549, "tauc_gap_ev": 5.81, "bulk_modulus_gpa": 31.841, "shear_modulus_gpa": 19.929, "electronic_dielectric_constant": 2.366, "hse06_gap_between_levels_at_gamma_ev": 6.057, "failures": [], "structure_from_the_learned_potential": {"cubic_cell_side_angstrom": 11.073, "positions_angstrom": {"Al": [[2.254, 9.833, 4.391], [9.783, 10.769, 7.891], [9.693, 4.749, 1.7], [4.344, 3.854, 6.95], [3.71, 9.693, 7.235], [10.529, 6.918, 9.243], [7.386, 7.512, 9.636], [4.353, 1.755, 0.678], [6.018, 10.274, 9.631], [9.574, 6.361, 4.696], [8.358, 4.628, 9.486], [2.922, 3.464, 4.601]], "B": [[5.866, 8.079, 5.965], [1.408, 3.292, 6.9], [1.088, 7.486, 4.593], [0.986, 9.163, 8.055], [10.651, 10.822, 4.095], [3.995, 4.589, 0.824], [2.047, 0.143, 0.284], [7.538, 9.162, 7.401], [9.954, 2.785, 10.887], [8.646, 2.123, 1.813], [6.879, 6.71, 4.229], [3.371, 6.915, 1.4]], "O": [[5.186, 9.724, 11.038], [6.173, 2.988, 3.461], [7.039, 9.039, 8.724], [8.127, 7.153, 4.181], [8.964, 2.713, 5.599], [9.778, 0.079, 9.61], [3.675, 5.609, 1.706], [7.257, 0.243, 10.228], [9.401, 10.454, 3.674], [4.521, 4.197, 5.102], [6.816, 4.008, 5.95], [7.136, 8.271, 6.484], [4.199, 4.906, 10.586], [10.204, 1.385, 7.489], [5.4, 0.906, 1.848], [7.826, 1.297, 2.499], [4.626, 2.215, 7.442], [0.499, 3.01, 5.902], [3.361, 1.83, 4.277], [2.588, 3.801, 6.375], [8.46, 10.083, 7.118], [4.045, 3.325, 1.286], [0.057, 2.322, 10.585], [2.654, 0.884, 8.679], [4.779, 1.58, 10.089], [0.445, 10.434, 7.794], [2.226, 7.143, 0.618], [5.804, 7.365, 4.797], [9.49, 4.063, 10.819], [1.207, 3.021, 8.179], [1.77, 4.134, 3.528], [1.469, 6.765, 3.431], [9.461, 8.326, 2.236], [0.756, 10.315, 3.674], [5.841, 6.821, 9.688], [6.73, 4.438, 9.964], [4.109, 7.944, 1.853], [4.843, 5.013, 8.065], [10.941, 7.336, 5.122], [8.115, 8.24, 11.022], [4.785, 8.568, 6.555], [4.851, 10.748, 8.309], [8.806, 6.399, 9.183], [7.059, 9.597, 2.502], [6.569, 5.458, 3.705], [3.689, 10.355, 3.4], [10.635, 7.393, 0.062], [9.109, 10.515, 1.049], [0.738, 5.81, 9.749], [8.946, 1.835, 0.402], [8.583, 3.777, 8.012], [10.69, 0.736, 5.042], [2.316, 9.006, 7.994], [9.248, 3.188, 2.282], [5.746, 0.588, 4.384], [0.013, 8.237, 8.34], [1.126, 10.8, 10.634], [8.681, 6.025, 1.23], [2.031, 8.314, 5.085], [0.513, 5.231, 1.359], [9.135, 5.34, 6.005], [2.97, 0.639, 0.985], [3.309, 10.741, 5.757], [10.333, 5.284, 3.389]], "Si": [[0.912, 6.355, 0.164], [8.718, 0.231, 10.801], [4.222, 1.229, 8.628], [6.058, 4.19, 4.521], [8.68, 9.741, 2.423], [5.402, 5.272, 9.553], [6.311, 1.447, 3.087], [10.328, 1.971, 5.971], [9.16, 7.503, 0.899], [8.395, 4.006, 6.442], [0.874, 5.333, 3.045], [4.112, 0.454, 4.518]], "Zr": [[5.151, 9.635, 1.863], [0.746, 1.229, 8.991]]}}, "structure_relaxed_by_dft": {"cubic_cell_side_angstrom": 11.06, "positions_angstrom": {"Al": [[2.272, 9.815, 4.391], [9.767, 10.769, 7.869], [9.67, 4.744, 1.695], [4.341, 3.855, 6.927], [3.711, 9.695, 7.234], [10.516, 6.897, 9.23], [7.374, 7.496, 9.629], [4.339, 1.737, 0.69], [6.012, 10.252, 9.614], [9.56, 6.364, 4.693], [8.342, 4.613, 9.479], [2.916, 3.473, 4.588]], "B": [[5.862, 8.074, 5.946], [1.391, 3.315, 6.893], [1.097, 7.475, 4.594], [0.991, 9.152, 8.051], [10.659, 10.819, 4.077], [3.982, 4.568, 0.845], [2.045, 0.097, 0.281], [7.533, 9.131, 7.388], [9.947, 2.775, 10.88], [8.645, 2.117, 1.822], [6.869, 6.721, 4.204], [3.367, 6.903, 1.421]], "O": [[5.174, 9.706, 11.02], [6.165, 2.99, 3.446], [7.026, 9.018, 8.712], [8.121, 7.159, 4.16], [8.931, 2.715, 5.576], [9.748, 0.099, 9.586], [3.687, 5.598, 1.726], [7.231, 0.249, 10.223], [9.403, 10.445, 3.669], [4.508, 4.205, 5.083], [6.792, 4.015, 5.94], [7.136, 8.218, 6.482], [4.184, 4.885, 10.588], [10.196, 1.39, 7.454], [5.399, 0.903, 1.854], [7.827, 1.29, 2.512], [4.626, 2.215, 7.421], [0.472, 3.059, 5.895], [3.366, 1.84, 4.277], [2.589, 3.792, 6.367], [8.449, 10.06, 7.106], [4.007, 3.3, 1.306], [0.067, 2.309, 10.586], [2.652, 0.889, 8.665], [4.764, 1.601, 10.083], [0.442, 10.423, 7.787], [2.224, 7.117, 0.626], [5.787, 7.385, 4.76], [9.476, 4.054, 10.807], [1.189, 3.043, 8.176], [1.751, 4.116, 3.517], [1.47, 6.753, 3.421], [9.471, 8.318, 2.226], [0.776, 10.291, 3.675], [5.831, 6.802, 9.697], [6.717, 4.416, 9.971], [4.092, 7.943, 1.878], [4.838, 4.996, 8.063], [10.935, 7.32, 5.124], [8.117, 8.24, 10.996], [4.794, 8.588, 6.542], [4.85, 10.745, 8.303], [8.789, 6.381, 9.174], [7.055, 9.582, 2.506], [6.559, 5.461, 3.69], [3.694, 10.349, 3.404], [10.622, 7.367, 0.055], [9.097, 10.504, 1.048], [0.735, 5.784, 9.729], [8.936, 1.829, 0.406], [8.561, 3.762, 8.003], [10.704, 0.782, 4.989], [2.324, 9.002, 7.993], [9.264, 3.178, 2.286], [5.751, 0.592, 4.394], [0.018, 8.221, 8.341], [1.118, 10.768, 10.61], [8.653, 6.02, 1.227], [2.055, 8.294, 5.083], [0.501, 5.217, 1.356], [9.11, 5.34, 5.994], [2.986, 0.588, 0.969], [3.309, 10.733, 5.756], [10.306, 5.293, 3.384]], "Si": [[0.917, 6.329, 0.159], [8.698, 0.235, 10.789], [4.221, 1.239, 8.619], [6.046, 4.193, 4.505], [8.678, 9.726, 2.424], [5.387, 5.252, 9.557], [6.314, 1.443, 3.092], [10.311, 1.989, 5.938], [9.15, 7.492, 0.894], [8.371, 4.005, 6.431], [0.861, 5.324, 3.042], [4.115, 0.465, 4.522]], "Zr": [[5.142, 9.624, 1.86], [0.742, 1.241, 8.973]]}}, "run_times": ["melt and quench on the learned potential PET-MAD-S 1.6 (with VASP's single points, to correct its pressure), 6 runs (97 to 102 atoms): 6,254 to 8,025 s each on 4 vCPUs (AMD EPYC).", "r²SCAN+rVV10 relaxation in VASP, 6 runs (97 to 102 atoms): 274 to 536 s each on 16 vCPUs (AMD EPYC, Intel Xeon).", "r²SCAN response to a field in VASP, 4 runs (97 to 102 atoms): 743 to 1,811 s each on 16 vCPUs (AMD EPYC, Intel Xeon).", "r²SCAN+rVV10 force constants in VASP, 4 runs (97 to 102 atoms): 414 to 697 s each on 16 vCPUs (AMD EPYC).", "r²SCAN+rVV10 elastic constants in VASP, 6 runs (97 to 102 atoms): 563 to 1,054 s each on 16 vCPUs (AMD EPYC, Intel Xeon).", "HSE06 levels in VASP, 4 runs (97 to 102 atoms): 105 to 216 s each on 16 vCPUs (AMD EPYC, Intel Xeon).", "r²SCAN optical spectrum in VASP, 4 runs (97 to 102 atoms): 420 to 708 s each on 16 vCPUs (AMD EPYC, Intel Xeon)."]}